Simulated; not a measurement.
{"formula": "TiPtSn", "space_group": "F-43m", "property": "relaxed structure and ground state", "method": {"name": "optB86b-vdW", "program": "VASP 6.6.1", "in_general": "The crystal is relaxed with density functional theory in VASP, a plane-wave PAW code, using optB86b-vdW, a nonlocal van der Waals functional, with spin. DFT starts from a learned potential's guess (PET-MAD or PET-OMat) where that lies near the starting structure, and from the starting structure too where the guess goes far. A few collinear magnetic orders are tried wherever a moment survives, and the relaxation keeps the starting symmetry unless such an order lowers it. All this is at 0 K, for perfectly ordered crystals, without zero-point energy, spin–orbit coupling or a Hubbard U. VASP gives the energies, forces and stresses, and our own optimiser moves the atoms and the cell, with the stress corrected for the finite cutoff."}, "values": {"volume_Å3_per_atom": 19.75, "density_g_per_cm3": 10.14, "formation_energy_eV_per_atom": -0.818, "band_gap_eV": 0.81, "least_direct_gap_eV": 1.49, "magnetic_order": "none"}, "structure": {"cell": {"a": 6.188}, "sites": [["Ti", "4a", 0, 0, 0], ["Pt", "4c", 0.25, 0.25, 0.25], ["Sn", "4b", 0.5, 0.5, 0.5]], "relaxed_in": "optB86b-vdW", "starting_structure": "a measured one from the Crystallography Open Database", "before_relaxation": {"space_group": "F-43m", "cell": {"a": 6.16}, "sites": [["Ti", "4a", 0, 0, 0], ["Pt", "4c", 0.25, 0.25, 0.25], ["Sn", "4b", 0.5, 0.5, 0.5]]}}, "measured": ["Measured at an unlisted temperature: a = 6.160 Å (Palstra et al., Journal of Magnetism and Magnetic Materials 67, 331, 1987; COD 1522660). The relaxed volume is 1.4% larger."], "notes_on_the_results": {"notes": ["Relaxed TiPtSn: space group F-43m, 3 atoms in the primitive cell, 19.75 Å³ per atom, 10.14 g/cm³", "Neighbours: Ti has 4 Pt at 2.68 Å and 6 Sn at 3.09 Å. Pt has 4 Ti at 2.68 Å and 4 Sn at 2.68 Å. Sn has 4 Pt at 2.68 Å and 6 Ti at 3.09 Å.", "Formation energy: −0.818 eV per atom, from ω-Ti (space group P6/mmm; optB86b-vdW puts this form 11 meV per atom lower than hcp Ti), fcc Pt (space group Fm-3m) and white Sn (space group I4_1/amd; optB86b-vdW puts this form 23 meV per atom lower than grey Sn).", "Magnetism: no moments survive from a start with parallel spins.", "Band gap (optB86b-vdW): 0.81 eV, indirect, from Γ to X. The least direct gap is 1.49 eV, at a point near k = (0.29, 0.29, 0). Here k is in the reciprocal axes of the conventional cell."]}, "run_times": {"this_calculation": ["VASP, optB86b-vdW single point, 3 runs (3 atoms): from 24 s (7×7×7 k-mesh) to 35 s (8×8×8 k-mesh) on 16 vCPUs, summing to 88 s.", "The learned potential PET-OMat, finite-difference Hessian to precondition DFT's relaxation (3 atoms): 13 s on 4 vCPUs (AMD EPYC).", "VASP, optB86b-vdW relaxation (3 atoms, 6×6×6 k-mesh, 3 steps): 50 s on 16 vCPUs (AMD EPYC).", "VASP, optB86b-vdW single point with band energies (3 atoms, 7×7×7 k-mesh, bands at 96 k-points): 50 s on 16 vCPUs (AMD EPYC).", "Together these used 51 vCPU-minutes."]}}